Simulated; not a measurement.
{"formula": "CaCrO4", "space_group": "I4_1/amd", "property": "spin–orbit splittings at the band edges", "method": {"name": "r²SCAN with spin–orbit coupling", "program": "dft", "known_error": "In our tests on 11 semiconductors with no atom heavier than tellurium, r²SCAN's split-off energies were typically 5% under the measured ones (in Carrier and Wei, arXiv:cond-mat/0403409), while its gaps are usually too narrow, and its spin splittings have had only one test against measurement (Sakano et al., arXiv:1205.3005)."}, "notes": ["The bands, and so the gap, were made self-consistent with spin–orbit coupling, with no atom moved.", "The crystal has an inversion, which with time reversal keeps every level twofold, so no band's spins are split.", "The remaining notes are on the crystal's structure and ground state.", "In a chromate or an alkali metal's vanadate, the gap in r²SCAN can be too wide, as four were by 15 to 23% in our tests."], "values": {"r²SCAN_gap_without_the_coupling_eV": 2.6, "r²SCAN_gap_with_the_coupling_eV": 2.6, "valence_top_at": "Γ", "conduction_bottom_at": "Γ", "valence_spin_splitting_meV": 0, "valence_spin_splitting_coefficient_α_eV_Å": 0, "conduction_spin_splitting_meV": 0, "conduction_spin_splitting_coefficient_α_eV_Å": 0}, "structure": {"origin_choice": 2, "cell": {"a": 7.23, "c": 6.254}, "sites": [["Ca", "4a", 0, 0.75, 0.125], ["Cr", "4b", 0, 0.25, 0.375], ["O", "16h", 0, 0.0702, 0.2154]], "relaxed_in": "r²SCAN", "starting_structure": "a measured one from the Crystallography Open Database"}, "ground_state": {"method": "r²SCAN", "program": "dft", "energy_above_hull_meV_per_atom": 0, "magnetic_order": "none"}, "notes_on_the_results": {"notes": ["Without the coupling, neither edge is a threefold level that lies clear of the other bands, so no split-off energy is given."]}, "run_times": {"this_property": ["r²SCAN+SOC single point with band energies (12 atoms, 4×4×4 k-mesh, with a search for the band edges): 40 s on 16 vCPUs (AMD EPYC)."]}}